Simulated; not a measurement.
{"formula": "Ni2Cu", "space_group": "P-3m1", "property": "plasma frequency and Fermi velocity", "method": {"name": "r²SCAN", "program": "The DFT code and BoltzTraP2 26.3.1", "known_error": "In our tests on 28 metals, its plasma frequencies missed the measured ones by 13% in the median and were mostly too high, most of all in the magnets Fe and FeSn, at 1.7 and 2.6 times the measured."}, "notes": ["BoltzTraP2 interpolated the bands from 619 irreducible k-points. The sums over the Fermi surface are at 300 K, without spin–orbit coupling. The plasma frequency is Drude's, unscreened. All electrons are taken to have one mean free path λ, which isn't calculated. Correlations that make electrons heavier are left out.", "These are the figures of the magnetic order that is given, and can change much with that order.", "The remaining notes are on the crystal's structure and ground state.", "r²SCAN can give a metal moments that are too large, or that the real one lacks, and can choose the wrong order."], "values": {"plasma_frequency_eV": 6.71, "rms_fermi_velocity_1e5_m_per_s": 3.97, "resistivity_times_mean_free_path_1e-16_ohm_m2": 5.92, "lowest_plasma_frequency_eV": 6.34, "highest_plasma_frequency_eV": 6.89, "resistivity_times_mean_free_path_along_best_axis_1e-16_ohm_m2": 5.55, "resistivity_times_mean_free_path_along_worst_axis_1e-16_ohm_m2": 6.83, "spin_polarisation_of_current_percent": 38}, "structure": {"cell": {"a": 2.474, "c": 6.104}, "sites": [["Ni", "2d", "1/3", "2/3", 0.3376], ["Cu", "1a", 0, 0, 0]], "relaxed_in": "r²SCAN", "starting_structure": "a calculated one from the Alexandria database"}, "ground_state": {"method": "r²SCAN", "program": "dft", "energy_above_hull_meV_per_atom": 37, "magnetic_order": "ferromagnetic"}, "notes_on_the_results": {"notes": ["The plasma frequency is 6.89 eV in the ab plane and 6.34 along c, with a root mean square of 6.71.", "The resistivity times λ is 5.55 × 10⁻¹⁶ Ω m² in the ab plane and 6.83 along c, with a harmonic mean of 5.92.", "The mean plasma frequency is 5.58 eV for the majority spin and 3.73 eV for the minority spin, which add in squares. In these sums the two spins have 0.16 and 1.02 states per eV and atom, with root-mean-square velocities of 9.09 and 2.37 × 10⁵ m/s. With one relaxation time, the current's spin polarisation is 38%, in favour of the majority spin."]}, "run_times": {"this_property": ["r²SCAN single point with band energies, 3 runs (3 atoms, 7,200 k-points, spin-polarised): from 14 s (bands at 290 k-points) to 17 s (bands at 619 k-points) on 16 vCPUs (AMD EPYC), summing to 47 s.", "BoltzTraP2, band interpolation and Boltzmann transport, 2 runs (3 atoms, 10 bands): 22 s (619 irreducible k-points) and 24 s (290 irreducible k-points) on 4 vCPUs (AMD EPYC).", "Together these used 16 vCPU-minutes."]}}